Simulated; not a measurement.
{"formula": "TlPbAlF6", "space_group": "Imma", "property": "effective masses", "method": {"name": "r²SCAN without spin–orbit coupling or phonons, as the bare bands' conductivity masses, averaged over each edge's carriers at 300 K", "program": "The DFT code and BoltzTraP2 26.3.1"}, "notes": ["A carrier's mass is the harmonic mean over directions.", "The distance to the next band is the least at one k-point, among the states within 0.1 eV of the edge.", "Spin–orbit coupling on its heavy atoms can change the masses markedly.", "Coordinates of k are in the reciprocal axes of the conventional cell.", "The remaining notes are on the crystal's structure and ground state.", "Without spin–orbit coupling, the gap in r²SCAN of a halide of Tl or Pb is typically about 10% too narrow.", "With spin–orbit coupling a gap in r²SCAN is usually too narrow, so it needn't be nearer the real one than the gap without."], "caution": "Some of these results are doubtful; see the notes after them.", "structure": {"cell": {"a": 7.23, "b": 8.09, "c": 9.943}, "sites": [["Tl", "4e", 0, 0.25, 0.5916], ["Pb", "4a", 0, 0, 0], ["Al", "4c", 0.25, 0.25, 0.25], ["F", "4e", 0, 0.25, 0.2046], ["F", "4e", 0, 0.25, 0.869], ["F", "16j", 0.2144, 0.0942, 0.3749]], "relaxed_in": "r²SCAN", "starting_structure": "a calculated one from the Alexandria database"}, "values": {"electron_mass_mₑ": 0.87, "electron_masses_by_direction_mₑ": {"along c": 0.55, "along a": 1.0, "along b": 1.5}, "electron_density_of_states_mass_mₑ": 0.92, "effective_density_of_conduction_states_at_300_K_per_cm3": 2.2e+19, "conduction_bottom_at": "zone-boundary point k = (0, 0, 1)", "distance_to_the_next_conduction_band_eV": 0.28, "hole_mass_mₑ": 3.4, "hole_masses_by_direction_mₑ": {"along b": 1.4, "along a": 11, "along c": 12}, "hole_density_of_states_mass_mₑ": 7.2, "effective_density_of_valence_states_at_300_K_per_cm3": 4.8e+20, "valence_top_at": "near k = (0.7, 0, 0)", "distance_to_the_next_valence_band_eV": 0.28}, "ground_state": {"method": "r²SCAN", "program": "dft", "energy_above_hull_meV_per_atom": 26, "magnetic_order": "none"}, "notes_on_the_results": {"notes": ["The valence band comes within 0.02 eV of its top at the zone-boundary point k = (0, 0, 1) too."], "on_the_method": {"known_error": "We have no test on bands as narrow as its holes', whose masses depend strongly on the functional, and whose real carriers often hop as small polarons."}}, "run_times": {"this_property": ["r²SCAN single point with band energies, 5 runs (18 atoms, 45 k-points): from 8 s (bands at 250 k-points) to 37 s (bands at 320 k-points) on 16 vCPUs, summing to 93 s.", "r²SCAN single point with band energies (18 atoms, 45 k-points, bands at 1 k-point): 13 s on 4 vCPUs (Intel Xeon).", "BoltzTraP2, band interpolation and Boltzmann transport (18 atoms, 4 bands, 491 irreducible k-points): 4 s on 4 vCPUs (AMD EPYC).", "Together these used 26 vCPU-minutes."]}}